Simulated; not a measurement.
{"formula": "Li4LaCu3F12", "space_group": "Im-3", "property": "magnetic ordering temperature, exchange couplings and magnons", "method": {"name": "r²SCAN linear response, with a classical Monte Carlo", "program": "The DFT code and UppASD 6.0.2", "known_error": "Our tests had too few crystals with such spins to give its error, but a weak ferromagnet's temperature can be over ten times too high."}, "notes": ["These values belong to the calculated collinear order, which may well not be the real one, and another order would have others.", "The spins are turned slightly, with all the electrons free to relax, and the energy is mapped on E = −Σ J e·e over pairs of unit vectors, so a positive J favours parallel spins.", "The response is on a k-mesh of 512 points, with 212 empty bands and a smearing of 0.1 eV.", "The response leaves out the U with which the crystal was relaxed.", "The Curie–Weiss temperature is much rougher than an ordering temperature, and can have the wrong sign where couplings compete.", "The remaining notes are on the crystal's structure and ground state.", "r²SCAN+U can choose the wrong magnetic order, or give one to a crystal that really has none."], "caution": "Some of these results are doubtful; see the notes after them.", "structure": {"cell": {"a": 7.427}, "sites": [["Li", "8c", 0.25, 0.25, 0.25], ["La", "2a", 0, 0, 0], ["Cu", "6b", 0, 0.5, 0.5], ["F", "24g", 0, 0.1744, 0.2994]], "relaxed_in": "r²SCAN+U (U = 3 eV on Cu)", "starting_structure": "a calculated one from the Alexandria database"}, "values": {"curie_temperature_K": null}, "ground_state": {"method": "r²SCAN+U", "program": "dft", "energy_above_hull_meV_per_atom": 37, "magnetic_order": "ferromagnetic", "kind_of_order_is_decided_in_this_method": false}, "notes_on_the_results": {"notes": ["This response gave KCuF₃ over four times its measured temperature, so for a fluoride with spins on Cu none of the figures below is given as a value.", "An oxide or a halide without a gap is often a false metal, whose couplings can be far from the real crystal's.", "In this calculation it is a metal. Its spins are Cu 0.67 μB, with what they induce around them.", "The chief couplings in meV, each with the first atom's number of such neighbours: Cu–Cu −0.01 (4 at 3.71 Å), +0.06 (8 at 5.25 Å), +0.07 (2 at 7.43 Å), 0.00 (4 at 7.43 Å).", "All of one atom's couplings add up to: Cu +0.62 meV. The model fades them out between 7 and 14 Å, and each sum is of the faded ones, though the chief couplings are given whole.", "In the model this order is stable against every small turn, so no spiral, canting or other order lies lower.", "In a classical Monte Carlo (UppASD) it orders at 2.0 K, against 2.4 K in mean field. Moments this small change their size as they turn, which the model leaves out, so the temperatures may be wrong by a factor of two or more. The Curie–Weiss temperature is +2.4 K.", "Magnons, by UppASD's linear spin-wave theory without anisotropy: their band is 2.3 meV wide, and the stiffness D of ħω = Dq² is 11 meV Å². That is an exchange stiffness A of 0.04 pJ/m. The higher magnons would be broadened by the electrons' spin flips. The model holds these small moments at a fixed size, so its magnons may be far off.", "The remaining notes are on the crystal's structure and ground state.", "The lowest calculated mixture of competing phases rests on the fitted energy of Cu, with which that metal's compounds are usually off by 0.1 eV for each of its atoms, and seldom by over 0.3. Alloys and other metal-rich compounds of Cu are left out in r²SCAN+U, and one of them might lower the mixture.", "The magnetic order is undecided, since the lowest states are too close to rank with confidence.", "The ground state's Fermi level lies less than 0.1 eV above a gap of about 2.9 eV, with 1 electron between them for every 20 atoms, and less than 0.1 eV below a gap of about 2.7 eV, with 2 holes between them for every 20 atoms. A functional without exact exchange, or a high symmetry, can spread out a carrier that the real crystal traps.", "The crystal comes out as a metal with its U, which suits insulators: a U favours moments, and an order of charges or orbitals that would open a gap can be missed."]}, "run_times": {"this_property": ["r²SCAN single point (20 atoms, 5×5×5 k-mesh, spin-polarised, light settings): 22 s on 4 vCPUs (Intel Xeon).", "r²SCAN single point with exchange couplings (20 atoms, 8×8×8 k-mesh, spin-polarised): 14 min on 16 vCPUs (Intel Xeon).", "UppASD, classical Heisenberg Monte Carlo temperature scan with the model's ground state and spin waves (3 spins and 279 couplings per cell, supercells of some thousands of spins): 27 s on 16 vCPUs (AMD EPYC).", "Together these used 3.9 vCPU-hours."]}}